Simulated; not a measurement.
{"film": "densified amorphous SiO₂", "guest": "Os", "method": "Plane-wave PAW DFT in our DFT code, at Γ, in fixed periodic cells with one added atom of the guest. Many starts were proposed by a learned potential, and r²SCAN found every structure here, with a cutoff of 330 eV, coarse grids and a held total spin. Energies are single points at those structures, with a free spin and the program's search for lower electronic states, in r²SCAN, r²SCAN+rVV10 and PBEsol at 570 eV, and in HSE06 and DD-PBE0 at 510 eV. (The cutoffs are smooth, and the program's warnings quote their upper ends, 10% higher.) Another method may prefer another site, spin or path than r²SCAN's. DD-PBE0 is PBE0 with 1/ε∞ of exact exchange, here 0.43. A full shell with a wide gap was tested for a magnetic state only in r²SCAN. There is no spin–orbit coupling, and no thermal or zero-point term. A cell's highest filled and lowest empty Kohn–Sham levels are given where they lie at the guest, shifted for its images, which can put them outside the gap.", "cells": "The film is modelled by 5 periodic cells, with no surface, which were chosen from 12 for a low energy and a wide gap. Each was built from chosen groups, with no dangling bond, by Wooten, Winer and Weaire's bond switching on our own rough springs, at a chosen 2.7 g/cm³, so its chemistry is assumed, and a deposited film has more defects. The learned potential PET-MAD-S 1.6 then relaxed each, with or without a brief anneal, and kept whichever of 40 or more local disturbances lowered it, and r²SCAN+rVV10 relaxed it to zero stress. This record uses 2 of them.", "check_against_measurements": "We found no measured energy of solution or charge level to check these against. Ten ions' bonds in silica, two silicate glasses and As₂Se₃ were a mean of 3.7% from those in X-ray absorption, and mostly too long, which missed our mark of 3%. The measured ions have compensating charges nearby, which these lack, and six are in a glass of another composition.", "known_errors": "Cells scatter by a median 0.14 eV, and in 10 trials another seed's first search moved the stablest energy by a mean of 0.15 eV (each about 6% of a typical one), and at worst by 0.65 eV. In cells four times as large, 9 energies at charge +1 moved by a mean of 0.02 eV (about 1%), 16 at +2 by 0.10 eV (2%), and 10 at higher charges by 0.25 eV (5%), and at worst by 0.53 eV. About a tenth of charged sites have a potential that is centred away from the guest, and can be further off. VASP's r²SCAN, at the same structures, differed from 21 energies of solution by a mean of 0.04 eV (1.5%). A search twice as hard found a site over 0.1 eV lower for 16 of 81 charges, and ended that much higher for 3. Real films have rarer and deeper sites, and other defects, than a few small cells do, and their density may differ.", "film_alone": {"atoms_in_a_cell": {"Si": 40, "O": 80}, "density_g_per_cm3": 2.57, "r²SCAN_permittivity_at_Γ_as_a_median_of_three_cells": {"static": 4.32, "optical": 2.33}, "gap_at_Γ_eV": {"r²SCAN": 6.37, "r²SCAN+rVV10": 6.26, "PBEsol": 5.62, "HSE06": 7.54, "DD-PBE0": 10.23}}, "definitions": "An energy of solution is that of moving one atom from its own crystal (hcp Os, relaxed in each semilocal method on a dense mesh), or from the vacuum, to the lowest site found in a cell. Any electrons go to or from the middle of that method's gap. A real contact sets another Fermi level, and each eV higher adds the charge × 1 eV, so a negative energy needn't mean that the metal dissolves. A charge is the whole cell's, and needn't be the guest's oxidation state. Its images are corrected by Kumagai and Oba's scheme. Charges from −1 to +3 were tried. A learned potential relaxed over 100 starts in a cell, in its voids and its bonds, and at each charge r²SCAN relaxed the lowest few and some others. The guest replaces no atom, so a slow reaction with the film could end lower. A charge has values only if r²SCAN leaves no loose electron, hole or spin in the film in at least half of the cells, though the film's own bonds may take up or give a pair of electrons. A level under 0 or over the gap lies in a band. Two of the film's atoms count as bonded up to 0.33 Å over their covalent radii's sum, unless both are Si, Ge, B or P and they share two or more N, O or C neighbours. A bond is listed as broken or made only if their distance also changes by over 0.5 Å, and a metal's contacts with metals, Si or Ge aren't listed.", "stablest_charge_at_mid-gap": {"r²SCAN": "0", "r²SCAN+rVV10": "0", "PBEsol": "0", "HSE06": "0", "DD-PBE0": "+1"}, "its_mean_energy_of_solution_eV": {"from_its_crystal": {"r²SCAN": 5.88, "r²SCAN+rVV10": 5.91, "PBEsol": 6.37}, "from_the_free_atom": {"r²SCAN": -2.2, "r²SCAN+rVV10": -2.66, "PBEsol": -3.1, "HSE06": -1.59, "DD-PBE0": -1.56}}, "references'_moments_μB": {"the_free_atom": 4.0}, "mean_charge_levels_over_the_valence_edge_eV": {"r²SCAN": {"+3/+2": 0.62, "+2/+1": 1.45, "+1/0": 2.8, "0/−1": 4.44}, "r²SCAN+rVV10": {"+3/+2": 0.65, "+2/+1": 1.46, "+1/0": 2.8, "0/−1": 4.43}, "PBEsol": {"+3/+2": 0.62, "+2/+1": 1.26, "+1/0": 2.27, "0/−1": 3.78}, "HSE06": {"+3/+2": 1.4, "+2/+1": 2.45, "+1/0": 3.68, "0/−1": 5.36}, "DD-PBE0": {"+3/+2": 2.89, "+2/+1": 4.07, "+1/0": 5.41, "0/−1": 7.17}}, "methods_agree_on": {"the_stablest_charge": false, "the_sign_from_its_crystal": true, "the_sign_from_the_free_atom": true}, "by_charge": {"−1": {"mean_from_its_crystal_eV": {"r²SCAN": 7.14, "r²SCAN+rVV10": 7.2, "PBEsol": 7.34}, "mean_from_the_free_atom_eV": {"r²SCAN": -0.94, "r²SCAN+rVV10": -1.36, "PBEsol": -2.12, "HSE06": 0.0, "DD-PBE0": 0.79}, "r²SCAN_lowest_sites": {"cell 1": {"from_its_crystal_eV": 7.53, "charge_correction_in_that_eV": 0.37, "film's_bonds_changed": {"broken": {"Si–O": 1}}, "neighbours_Å": "O 1.90, Si 2.23, O 2.23, O 2.47", "guest's_Bader_charge_e": -0.57, "cell's_moment_μB": 1.0, "guest's_Hirshfeld_moment_μB": 0.78, "highest_filled_level": {"over_the_film's_valence_edge_eV": 4.67, "share_on_the_guest": 0.69}, "lowest_empty_level": {"over_the_film's_valence_edge_eV": 6.31, "share_on_the_guest": 0.67}, "atoms_within_3.6_Å_of_the_guest_xyz": "O -0.90 -0.62 -1.55; Si 1.93 -1.02 0.42; O 0.73 1.66 1.31; Si 0.57 -0.28 -2.30; O -2.32 0.43 0.74; Si 0.28 2.93 0.34; O -1.28 2.74 -0.07; O 2.56 -0.23 1.83; O 1.75 0.91 -2.52; Si 2.17 1.30 2.09; Si -2.64 1.97 0.30; O 1.25 -1.79 -2.54; O 1.94 -2.62 0.86; O -1.50 -0.66 2.96; O 1.22 3.09 -0.95; O 3.30 -0.95 -0.54; Si -2.79 -0.43 2.04"}, "cell 2": {"from_its_crystal_eV": 6.76, "charge_correction_in_that_eV": 0.34, "film's_bonds_changed": {"broken": {"Si–O": 2}}, "neighbours_Å": "O 1.98, O 2.05, Si 2.23, Si 2.37, O 2.45", "guest's_Bader_charge_e": -0.35, "cell's_moment_μB": 1.0, "guest's_Hirshfeld_moment_μB": 0.85, "highest_filled_level": {"over_the_film's_valence_edge_eV": 4.39, "share_on_the_guest": 0.66}, "lowest_empty_level": {"over_the_film's_valence_edge_eV": 5.7, "share_on_the_guest": 0.74}, "atoms_within_3.6_Å_of_the_guest_xyz": "O 1.47 -0.42 -1.26; O -1.95 0.36 0.54; Si 0.71 2.03 0.58; Si -0.73 -0.15 2.25; O -1.62 -0.39 -1.80; Si -2.82 0.08 -0.77; O -0.67 2.91 0.92; O 1.69 2.11 1.91; O 2.08 -2.06 1.72; O -1.00 1.31 2.99; O 0.29 -0.92 3.31; Si 2.75 -0.05 -2.12; O 1.51 3.09 -0.47; O -2.12 -1.01 2.64"}}}, "0": {"mean_from_its_crystal_eV": {"r²SCAN": 5.88, "r²SCAN+rVV10": 5.91, "PBEsol": 6.37}, "mean_from_the_free_atom_eV": {"r²SCAN": -2.2, "r²SCAN+rVV10": -2.66, "PBEsol": -3.1, "HSE06": -1.59, "DD-PBE0": -1.27}, "r²SCAN_lowest_sites": {"cell 1": {"from_its_crystal_eV": 5.91, "film's_bonds_changed": {"broken": {"Si–O": 1}}, "neighbours_Å": "O 1.92, Si 2.26, O 2.35, O 2.39, O 2.68", "guest's_Bader_charge_e": 0.17, "cell's_moment_μB": 2.0, "guest's_Hirshfeld_moment_μB": 1.73, "highest_filled_level": {"over_the_film's_valence_edge_eV": 3.28, "share_on_the_guest": 0.67}, "lowest_empty_level": {"over_the_film's_valence_edge_eV": 4.82, "share_on_the_guest": 0.76}, "atoms_within_3.6_Å_of_the_guest_xyz": "O -0.10 0.53 -1.85; Si 2.16 -0.61 0.27; O -0.92 -0.24 2.15; O -2.24 0.80 0.22; O 1.13 2.26 0.89; Si -2.48 0.03 1.64; Si 1.03 0.31 -2.97; O -1.13 -2.93 0.35; O 2.82 0.33 1.53; O -0.93 3.08 -0.47; O 2.36 -2.17 0.72; Si -2.35 2.41 -0.14; Si 0.58 3.47 -0.05; O 1.23 -1.13 3.10; O 1.56 -1.22 -2.93; O 3.44 -0.40 -0.81; Si -0.35 -1.26 3.32; Si 2.50 1.88 1.72"}, "cell 2": {"from_its_crystal_eV": 5.86, "film's_bonds_changed": {"broken": {"Si–O": 2}}, "neighbours_Å": "O 1.91, O 1.97, Si 2.34, O 2.39, Si 2.43", "guest's_Bader_charge_e": 0.1, "cell's_moment_μB": 2.0, "guest's_Hirshfeld_moment_μB": 1.56, "highest_filled_level": {"over_the_film's_valence_edge_eV": 1.96, "share_on_the_guest": 0.57}, "lowest_empty_level": {"over_the_film's_valence_edge_eV": 3.81, "share_on_the_guest": 0.67}, "atoms_within_3.6_Å_of_the_guest_xyz": "O 1.56 -0.31 -1.05; O -1.88 0.21 0.53; Si 0.80 2.11 0.60; O -1.53 -0.40 -1.79; Si -0.67 -0.20 2.33; Si -2.79 0.03 -0.80; O -0.64 2.83 0.91; O 1.77 2.04 1.91; O -0.90 1.28 2.99; O 0.39 -0.97 3.30; Si 2.81 -0.05 -2.04; O 2.16 -2.12 1.73; O 1.58 3.09 -0.47; O -2.06 -1.03 2.69"}}}, "+1": {"mean_from_its_crystal_eV": {"r²SCAN": 6.27, "r²SCAN+rVV10": 6.24, "PBEsol": 6.9}, "mean_from_the_free_atom_eV": {"r²SCAN": -1.82, "r²SCAN+rVV10": -2.32, "PBEsol": -2.56, "HSE06": -1.5, "DD-PBE0": -1.56}, "r²SCAN_lowest_sites": {"cell 1": {"from_its_crystal_eV": 6.27, "charge_correction_in_that_eV": 0.38, "film's_bonds_changed": {"broken": {"Si–O": 1}}, "neighbours_Å": "O 1.83, O 2.26, O 2.36, Si 2.37, O 2.58", "guest's_Bader_charge_e": 0.68, "cell's_moment_μB": 3.0, "guest's_Hirshfeld_moment_μB": 2.4, "highest_filled_level": {"over_the_film's_valence_edge_eV": 0.98, "share_on_the_guest": 0.8}, "lowest_empty_level": {"over_the_film's_valence_edge_eV": 2.46, "share_on_the_guest": 0.68}, "atoms_within_3.6_Å_of_the_guest_xyz": "O 0.04 0.44 -1.78; O -0.93 -0.28 2.03; O -2.21 0.79 0.18; Si 2.27 -0.65 0.24; O 1.11 2.19 0.79; Si -2.53 0.01 1.58; O -1.14 -2.90 0.27; O 2.79 0.31 1.50; O -0.94 3.04 -0.56; Si 1.08 0.27 -3.05; O 2.34 -2.21 0.63; Si -2.38 2.41 -0.20; O 1.20 -1.17 2.98; Si 0.56 3.44 -0.13; Si -0.37 -1.30 3.26; Si 2.48 1.88 1.66; O 3.45 -0.38 -0.87"}, "cell 2": {"from_its_crystal_eV": 6.27, "charge_correction_in_that_eV": 0.37, "film's_bonds_changed": {"broken": {"Si–O": 1}}, "neighbours_Å": "O 1.82, O 2.12, O 2.33, Si 2.35", "guest's_Bader_charge_e": 0.6, "cell's_moment_μB": 3.0, "guest's_Hirshfeld_moment_μB": 2.35, "highest_filled_level": {"over_the_film's_valence_edge_eV": 1.0, "share_on_the_guest": 0.81}, "lowest_empty_level": {"over_the_film's_valence_edge_eV": 2.6, "share_on_the_guest": 0.68}, "atoms_within_3.6_Å_of_the_guest_xyz": "O 1.40 -0.29 -1.12; O -1.90 -0.12 0.93; O -1.78 -0.30 -1.48; Si 0.53 2.17 0.74; Si -2.99 -0.04 -0.38; O -1.03 2.65 1.00; Si -1.61 -0.23 2.60; O -0.34 -1.17 2.86; O 1.84 -2.03 1.74; O 1.32 2.20 2.16; Si 2.71 0.03 -2.02; O 1.29 3.20 -0.27; Si -1.50 -0.32 -3.10; O -0.18 0.51 -3.49"}}}, "+2": {"mean_from_its_crystal_eV": {"r²SCAN": 8.0, "r²SCAN+rVV10": 7.91, "PBEsol": 8.45}, "mean_from_the_free_atom_eV": {"r²SCAN": -0.08, "r²SCAN+rVV10": -0.65, "PBEsol": -1.01, "HSE06": -0.18, "DD-PBE0": -0.52}, "r²SCAN_lowest_sites": {"cell 1": {"from_its_crystal_eV": 8.17, "charge_correction_in_that_eV": 1.47, "film's_bonds_changed": "none", "neighbours_Å": "O 2.13, O 2.14, O 2.15, O 2.23, O 2.52", "guest's_Bader_charge_e": 1.22, "cell's_moment_μB": 2.0, "guest's_Hirshfeld_moment_μB": 1.72, "highest_filled_level": {"over_the_film's_valence_edge_eV": 0.3, "share_on_the_guest": 0.81}, "lowest_empty_level": {"over_the_film's_valence_edge_eV": 1.7, "share_on_the_guest": 0.79}, "atoms_within_3.6_Å_of_the_guest_xyz": "O 0.92 -1.69 -0.92; O 1.94 0.89 -0.05; O -0.89 1.53 1.21; O -1.88 -1.19 0.00; O 0.01 -2.06 1.44; Si -1.59 -1.74 1.55; Si 0.79 -2.93 0.28; Si 2.26 1.26 -1.72; O -0.53 -0.34 -3.13; Si -1.37 0.95 2.76; O -1.96 -0.53 2.53; O 1.04 1.58 -2.71; Si 2.06 -1.66 -2.18; Si 3.30 0.39 0.92; Si -1.17 3.19 0.77; O 2.76 -0.20 -2.18; O 3.11 -1.14 1.33"}, "cell 2": {"from_its_crystal_eV": 7.83, "charge_correction_in_that_eV": 1.33, "film's_bonds_changed": {"broken": {"Si–O": 2}, "made": {"Si–O": 2}}, "neighbours_Å": "O 1.98, O 2.15, O 2.22, O 2.26, O 2.65, O 2.69", "guest's_Bader_charge_e": 1.21, "cell's_moment_μB": 2.0, "guest's_Hirshfeld_moment_μB": 1.69, "highest_filled_level": {"over_the_film's_valence_edge_eV": 1.69, "share_on_the_guest": 0.75}, "lowest_empty_level": {"over_the_film's_valence_edge_eV": 2.75, "share_on_the_guest": 0.77}, "atoms_within_3.6_Å_of_the_guest_xyz": "O 1.56 -0.70 -0.99; O 0.71 -1.51 1.36; O -0.55 1.26 -1.75; O -1.73 0.71 1.26; O 1.77 0.69 1.84; O -1.78 -1.05 -1.73; O -0.16 -2.96 -0.79; O 2.05 1.77 -1.47; Si -1.74 0.38 -2.53; Si 1.91 -0.86 2.29; Si 0.34 -3.03 0.74; Si 2.69 0.26 -1.61; Si 0.74 2.18 -2.31; Si -2.77 -0.48 1.88; Si -1.75 2.32 1.79; Si -1.10 -2.54 -2.04; O -1.28 3.24 0.58"}}}, "+3": {"mean_from_its_crystal_eV": {"r²SCAN": 10.57, "r²SCAN+rVV10": 10.4, "PBEsol": 10.64}, "mean_from_the_free_atom_eV": {"r²SCAN": 2.48, "r²SCAN+rVV10": 1.83, "PBEsol": 1.17, "HSE06": 2.19, "DD-PBE0": 1.71}, "r²SCAN_lowest_sites": {"cell 1": {"from_its_crystal_eV": 11.27, "charge_correction_in_that_eV": 3.39, "film's_bonds_changed": "none", "neighbours_Å": "O 2.06, O 2.07, O 2.08, O 2.12, O 2.19, O 2.21", "guest's_Bader_charge_e": 1.65, "cell's_moment_μB": 1.0, "guest's_Hirshfeld_moment_μB": 0.8, "highest_filled_level": {"over_the_film's_valence_edge_eV": -1.37, "share_on_the_guest": 0.69}, "lowest_empty_level": {"over_the_film's_valence_edge_eV": -0.2, "share_on_the_guest": 0.72}, "atoms_within_3.6_Å_of_the_guest_xyz": "O -0.19 1.33 1.56; O -0.13 -1.06 -1.78; O -1.96 0.48 -0.52; O 1.77 -1.14 0.21; O 0.49 1.43 -1.59; O -0.22 -1.64 1.47; Si 0.31 0.23 -2.74; O 2.33 1.19 1.00; Si 0.98 -2.54 0.72; O -1.96 -2.17 -0.35; Si 1.36 1.57 2.24; Si -0.83 -2.60 -1.41; Si 3.06 -0.05 0.26; Si -2.94 -0.94 -0.72; Si -1.64 1.31 2.49; Si -2.61 2.04 -0.14; O 0.35 -3.28 -0.57; O -1.80 -0.22 2.93; Si -1.41 -1.77 2.69"}, "cell 2": {"from_its_crystal_eV": 9.87, "charge_correction_in_that_eV": 3.11, "film's_bonds_changed": {"broken": {"Si–O": 2}, "made": {"Si–O": 2}}, "neighbours_Å": "O 1.88, O 2.10, O 2.15, O 2.19, O 2.59, O 2.60", "guest's_Bader_charge_e": 1.7, "cell's_moment_μB": 3.0, "guest's_Hirshfeld_moment_μB": 2.38, "highest_filled_level": {"over_the_film's_valence_edge_eV": -1.08, "share_on_the_guest": 0.79}, "lowest_empty_level": {"over_the_film's_valence_edge_eV": 0.47, "share_on_the_guest": 0.73}, "atoms_within_3.6_Å_of_the_guest_xyz": "O 1.48 -0.61 -0.99; O 0.65 -1.48 1.34; O -0.53 1.24 -1.67; O -1.67 0.67 1.25; O -1.74 -1.02 -1.63; O 1.72 0.69 1.83; O -0.18 -2.93 -0.74; O 2.03 1.80 -1.42; Si -1.76 0.38 -2.49; Si 1.87 -0.85 2.32; Si 2.70 0.32 -1.60; Si 0.31 -3.07 0.79; Si 0.74 2.22 -2.28; Si -2.78 -0.51 1.91; Si -1.13 -2.54 -1.99; Si -1.75 2.31 1.83; O -1.24 3.22 0.62"}}}}, "doubts": ["Some of these results are doubtful; see the notes after them."], "notes_on_the_results": {"doubts": ["At charge +3, the cells' sites rank quite differently in PBEsol than in r²SCAN, so the mean there is probably too high, and its levels unsure."]}, "run_times": ["the guest's starting places, by geometry alone, 2 runs: 15 s each on 4 vCPUs (AMD EPYC 9755).", "relaxations with a learned potential, and not DFT, 20 runs (121 atoms): 3 to 23 s each on one shared H100.", "relaxations at each charge, in r²SCAN at the searches' cutoff, in our DFT code, 2 runs (121 atoms): 296 s each on one H100.", "single points in r²SCAN, then r²SCAN+rVV10, then PBEsol, with the search for lower states, in our DFT code, 12 runs (120 to 121 atoms): 51 to 543 s each on 8 vCPUs (AMD EPYC, AMD EPYC 9755).", "single points in HSE06, then DD-PBE0, with the search for lower states, in our DFT code, 2 runs (120 atoms): 13 to 21 s each on one H200.", "single points in HSE06, then DD-PBE0, with the search for lower states, in our DFT code, 10 runs (121 atoms): 31 to 77 s each on one H100.", "relaxations of the film with the guest taken out, in r²SCAN at the searches' cutoff, in our DFT code, 2 runs (120 atoms): 325 to 396 s each on 4 vCPUs (AMD EPYC 9755).", "single points in r²SCAN, with the search for lower states, in our DFT code (120 atoms): 92 s on 8 vCPUs (AMD EPYC 9755).", "the free atom in r²SCAN, in our DFT code (1 atoms): 30 s on 8 vCPUs (AMD EPYC).", "the free atom in r²SCAN+rVV10, in our DFT code (1 atoms): 38 s on 8 vCPUs (AMD EPYC).", "the free atom in PBEsol, in our DFT code (1 atoms): 22 s on 8 vCPUs (AMD EPYC).", "the free atom in HSE06, in our DFT code (1 atoms): 49 s on 8 vCPUs (AMD EPYC).", "the free atom in DD-PBE0, in our DFT code (1 atoms): 86 s on 8 vCPUs (AMD EPYC 9755).", "the guest's own crystal, relaxed in r²SCAN, in our DFT code (2 atoms): 19 s on 8 vCPUs (AMD EPYC).", "the guest's own crystal, relaxed in r²SCAN+rVV10, in our DFT code (2 atoms): 22 s on 8 vCPUs (AMD EPYC).", "the guest's own crystal, relaxed in PBEsol, in our DFT code (2 atoms): 13 s on 8 vCPUs (AMD EPYC)."]}